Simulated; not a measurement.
{"material": "amorphous Zr₃₅La₁₃Te₅₂ oxide", "family": "optical oxide films and glasses", "design": {"base": "Te", "second": "Zr", "second_percent": 35, "third": "La", "third_percent": 13, "fourth": null, "fourth_percent": 0}, "nominal_atomic_percent": {"La": 4.43, "O": 65.93, "Te": 17.72, "Zr": 11.93}, "method": "One cell of this glass, which learned potentials quenched from the melt and DFT then relaxed. One cell's values scatter about the glass's. Springs kept the hot anions from pairing. So fast a quench leaves more disorder than a real glass has, and the composition may really crystallise or unmix. VASP then calculated the cells in r²SCAN+rVV10 at one k-point, without spin. A cell counts as relaxed if no force is over 0.15 eV/Å. A learned potential proposes how the ions follow a strain or a field, and directions in which it slides are pinned. That can leave one cell's modulus a fifth too high. The moduli are Voigt's averages, an upper bound. Neighbours are counted within 1.32 times the cation's usual distance to its three nearest anions, and their means are over the cations. The mean bond length averages each kind of bond's median. The formation energy is from the elements' crystals and molecules, whose runs had their own cutoff and k-meshes, with no correction. The electrons' responses are plain r²SCAN's. The spectrum is of independent electrons on a finer mesh, with the empty bands raised by HSE06's shift. Tauc's line is fitted where α is 30,000 to 200,000 per cm, and no gap is given where it ends well below the cells' lowest transitions. The index is at 633 nm, from ε∞ in a finite field, with that spectrum's dispersion.", "check_against_measurements": {"summary": "Against measurements on dense films and bulk glasses of oxides and oxynitrides, this method's mean error, and its root-mean-square error in a change, were: density 1% low and 5% (45 cases); Young's modulus 18% low and 21% (29 cases); index 1% high and 3% (34 cases); dielectric constant κ 3% low and 37% (76 cases); Tauc gap 13% low and 23% (31 cases, and 1 with no value). Over amorphous materials of all sorts, they were 1% high and 2% for 50 bond lengths, and 1% high and 13% for 53 coordination numbers. No formation energy or thermal conductivity was compared.", "properties": {"density": {"bar": "met", "least_change_taken_as_resolved": "12%"}, "Young's modulus": {"bar": "missed, with an error in a change of 21% (23% among films), against a bar of 11% and 64% for predicting no change", "least_change_taken_as_resolved": "26%"}, "refractive index": {"bar": "missed, with an error in a change of 4.1% among films, against a bar of 3.5% and 19% for predicting no change", "least_change_taken_as_resolved": "7%"}, "dielectric constant κ": {"bar": "missed, with an error in a change of 37% (45% among films), against a bar of 15% and 90% for predicting no change", "least_change_taken_as_resolved": "57%"}, "Tauc gap": {"bar": "missed, with an error in a change of 23%, against a bar of 9% and 39% for predicting no change", "least_change_taken_as_resolved": "26%"}, "mean bond length": {"bar": "missed, with an error in a change of 2.7% among films, against a bar of 2% and 22% for predicting no change", "least_change_taken_as_resolved": "4%"}, "mean coordination number": {"bar": "missed, with an error in a change of 13% (15% among films), against a bar of 10% and 69% for predicting no change", "least_change_taken_as_resolved": "17%"}}}, "known_limit": "In the comparison with measurements, five of nine films with much La or Zr had a calculated κ of 1.6 to 1.8 times the measured one, though two of LaLuO₃ had a third too little. So a rise in κ that comes from adding either may not be real.", "atoms_in_the_cell": {"La": 4, "O": 66, "Te": 18, "Zr": 12}, "density_g_per_cm3": 5.384, "youngs_modulus_gpa": 60.402, "mean_coordination": 5.382, "mean_bond_length_angstrom": 2.136, "formation_energy_ev_per_atom": -2.312, "bulk_modulus_gpa": 43.74, "shear_modulus_gpa": 23.783, "failures": [], "structure_from_the_learned_potential": {"cubic_cell_side_angstrom": 11.544, "positions_angstrom": {"La": [[7.828, 11.491, 7.791], [11.298, 11.34, 1.759], [6.417, 4.472, 4.957], [1.395, 4.282, 6.363]], "O": [[1.757, 10.13, 4.116], [6.081, 7.779, 10.652], [4.905, 6.838, 8.15], [3.651, 5.191, 6.513], [2.209, 3.457, 0.326], [0.281, 8.214, 7.541], [3.217, 0.538, 8.766], [4.671, 6.171, 0.833], [0.999, 1.704, 9.714], [11.28, 2.222, 0.932], [0.391, 10.905, 6.205], [6.877, 11.077, 5.126], [2.791, 10.851, 6.439], [11.461, 4.584, 2.086], [5.411, 0.155, 7.66], [11.404, 4.659, 10.866], [2.943, 8.296, 7.224], [8.152, 11.018, 10.196], [8.581, 8.368, 9.678], [3.72, 8.849, 9.628], [3.597, 4.925, 10.286], [11.496, 3.905, 8.451], [1.879, 0.921, 1.806], [8.839, 11.313, 1.028], [9.207, 3.504, 2.642], [4.953, 9.161, 5.772], [6.222, 9.335, 8.26], [7.72, 5.797, 3.497], [2.134, 4.759, 4.115], [10.885, 11.195, 10.837], [3.8, 8.417, 2.099], [11.473, 0.55, 4.022], [6.802, 4.556, 1.158], [5.1, 11.333, 2.915], [6.888, 8.655, 3.531], [8.961, 4.697, 7.828], [6.187, 4.453, 7.332], [7.935, 8.931, 1.028], [8.711, 3.889, 5.166], [6.345, 6.931, 5.789], [0.015, 8.26, 10.452], [10.597, 0.582, 8.307], [4.452, 10.171, 0.392], [11.219, 3.367, 4.739], [4.58, 6.134, 4.073], [6.121, 4.888, 10.037], [1.534, 9.694, 1.036], [1.698, 5.936, 8.852], [11.238, 5.953, 6.119], [1.705, 10.034, 8.652], [11.068, 8.608, 5.109], [7.905, 2.321, 7.234], [9.203, 5.924, 1.089], [9.306, 10.198, 3.394], [10.582, 9.096, 1.135], [2.793, 3.372, 8.292], [8.673, 2.263, 0.424], [7.591, 1.787, 9.651], [9.182, 9.924, 6.704], [5.859, 2.195, 4.427], [9.277, 0.982, 5.611], [2.462, 7.448, 4.863], [8.979, 4.261, 10.256], [5.213, 2.719, 8.994], [1.432, 1.695, 6.46], [2.326, 7.472, 11.199]], "Te": [[1.675, 0.474, 4.837], [6.851, 7.663, 8.953], [1.348, 2.798, 1.864], [5.063, 4.482, 0.084], [7.522, 0.918, 11.388], [7.454, 6.302, 1.722], [2.855, 6.283, 3.329], [0.629, 8.015, 0.707], [9.613, 2.728, 6.352], [7.666, 10.213, 2.399], [10.697, 1.379, 10.046], [10.244, 4.659, 3.703], [3.397, 10.299, 1.967], [4.225, 1.768, 7.722], [5.253, 0.452, 4.687], [10.302, 5.208, 9.198], [6.818, 8.808, 5.441], [10.359, 7.541, 6.544]], "Zr": [[4.285, 7.059, 6.138], [9.333, 9.551, 11.091], [10.097, 10.755, 5.202], [4.465, 4.868, 8.396], [1.787, 7.943, 9.181], [1.686, 4.082, 9.936], [4.266, 8.11, 11.504], [1.197, 0.267, 8.02], [4.014, 10.046, 8.011], [1.561, 9.097, 5.891], [7.406, 3.657, 8.786], [9.841, 3.925, 0.739]]}}, "structure_relaxed_by_dft": {"cubic_cell_side_angstrom": 11.556, "positions_angstrom": {"La": [[7.836, 11.496, 7.803], [11.333, 11.325, 1.766], [6.432, 4.478, 4.954], [1.396, 4.286, 6.369]], "O": [[1.76, 10.148, 4.127], [6.075, 7.784, 10.65], [4.917, 6.842, 8.156], [3.645, 5.201, 6.534], [2.186, 3.47, 0.312], [0.298, 8.213, 7.54], [3.222, 0.549, 8.771], [4.633, 6.174, 0.828], [0.997, 1.71, 9.74], [11.285, 2.228, 0.896], [0.405, 10.939, 6.2], [6.893, 11.076, 5.146], [2.806, 10.85, 6.439], [11.447, 4.565, 2.085], [5.411, 0.179, 7.672], [11.393, 4.686, 10.863], [2.964, 8.309, 7.226], [8.206, 11.043, 10.203], [8.569, 8.389, 9.68], [3.71, 8.852, 9.635], [3.606, 4.94, 10.296], [11.516, 3.926, 8.469], [1.852, 0.941, 1.749], [8.875, 11.314, 1.013], [9.218, 3.505, 2.649], [4.975, 9.165, 5.768], [6.218, 9.357, 8.288], [7.718, 5.797, 3.487], [2.102, 4.804, 4.118], [10.936, 11.195, 10.85], [3.846, 8.443, 2.116], [11.491, 0.548, 4.024], [6.761, 4.593, 1.18], [5.121, 11.326, 2.942], [6.899, 8.678, 3.518], [8.987, 4.638, 7.837], [6.196, 4.451, 7.345], [7.967, 8.951, 1.012], [8.712, 3.879, 5.171], [6.34, 6.947, 5.774], [11.555, 8.265, 10.471], [10.616, 0.577, 8.344], [4.453, 10.176, 0.393], [11.229, 3.376, 4.747], [4.566, 6.105, 4.074], [6.123, 4.878, 10.073], [1.546, 9.662, 1.06], [1.723, 5.951, 8.846], [11.256, 5.969, 6.133], [1.701, 10.043, 8.628], [11.086, 8.618, 5.123], [7.907, 2.316, 7.248], [9.167, 5.913, 1.081], [9.318, 10.208, 3.392], [10.607, 9.086, 1.142], [2.792, 3.369, 8.301], [8.633, 2.267, 0.437], [7.587, 1.78, 9.681], [9.217, 9.951, 6.718], [5.89, 2.176, 4.41], [9.284, 0.995, 5.625], [2.476, 7.468, 4.861], [8.978, 4.267, 10.262], [5.206, 2.723, 9.005], [1.447, 1.692, 6.479], [2.308, 7.481, 11.207]], "Te": [[1.662, 0.464, 4.859], [6.85, 7.688, 8.96], [1.338, 2.793, 1.841], [5.045, 4.491, 0.093], [7.534, 0.9, 11.397], [7.44, 6.316, 1.728], [2.852, 6.306, 3.339], [0.625, 8.004, 0.714], [9.599, 2.739, 6.374], [7.703, 10.225, 2.379], [10.724, 1.361, 10.086], [10.26, 4.651, 3.707], [3.436, 10.305, 1.979], [4.226, 1.776, 7.732], [5.276, 0.445, 4.704], [10.302, 5.208, 9.2], [6.826, 8.808, 5.416], [10.389, 7.554, 6.549]], "Zr": [[4.29, 7.069, 6.143], [9.382, 9.549, 11.086], [10.101, 10.783, 5.201], [4.468, 4.872, 8.403], [1.774, 7.957, 9.192], [1.682, 4.099, 9.948], [4.261, 8.116, 11.507], [1.196, 0.285, 8.045], [4.025, 10.063, 8.017], [1.579, 9.115, 5.897], [7.402, 3.646, 8.817], [9.825, 3.924, 0.729]]}}, "run_times": ["melt and quench on the learned potential PET-MAD-S 1.6 (with VASP's single points, to correct its pressure), 6 runs (100 to 102 atoms): 8,933 to 12,044 s each on 4 vCPUs (AMD EPYC).", "r²SCAN+rVV10 relaxation in VASP, 6 runs (100 to 102 atoms): 805 to 3,551 s each on 16 vCPUs (AMD EPYC, Intel Xeon).", "r²SCAN response to a field in VASP, 4 runs (100 to 102 atoms): 2,483 to 4,905 s each on 16 vCPUs (AMD EPYC).", "r²SCAN+rVV10 force constants in VASP, 4 runs (100 to 102 atoms): 593 to 1,032 s each on 16 vCPUs (AMD EPYC, Intel Xeon).", "r²SCAN+rVV10 elastic constants in VASP, 6 runs (100 to 102 atoms): 887 to 2,652 s each on 16 vCPUs (AMD EPYC, Intel Xeon).", "HSE06 levels in VASP, 4 runs (100 to 102 atoms): 244 to 577 s each on 16 vCPUs (AMD EPYC, Intel Xeon).", "r²SCAN optical spectrum in VASP, 4 runs (100 to 102 atoms): 713 to 2,028 s each on 16 vCPUs (AMD EPYC, Intel Xeon)."]}